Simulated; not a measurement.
{"formula": "NaErP2S6", "space_group": "P-1", "property": "refractive index and optical absorption", "method": {"name": "r²SCAN by independent particles, moved to HSE06's gap, without excitons, local fields, phonons or spin–orbit coupling", "program": "our DFT code"}, "notes": ["Local fields, which are strong in a molecule or a molecular ion, would lower the index most along its bonds, and can halve the birefringence. The 4f electrons of Er are held in the core, so every transition from or to them is missing, and the real crystal can absorb light below these onsets.", "The onsets share the error of HSE06's gap. In our tests on six semiconductors with 4f electrons in the core, HSE06's gap was narrower than the measured one, mostly an edge of absorption, by 0.35 eV on average and by up to 0.6.", "Coordinates of k are in the reciprocal axes of the conventional cell.", "The remaining notes are on the crystal's structure and ground state.", "Er is calculated as trivalent, with its 4f electrons held in the core, so their moment and levels are left out. Its PAW file is pslibrary's, regenerated with an added f projector that was set by agreement with VASP.", "The gap in r²SCAN is usually too narrow, but the 4f levels that are left out, above all Pr's and Tb's, can really lie inside a wide gap, and make the real one narrower still."], "values": {"refractive_index_at_long_wavelengths": 2.29, "electronic_permittivity": 5.26, "refractive_index_at_589_nm": 2.39, "refractive_index_at_589_nm_by_polarisation": {"at 49° from b": 2.28, "at 40° from a": 2.38, "at 37° from c": 2.52}, "birefringence_at_long_wavelengths": 0.209, "birefringence_at_589_nm": 0.233, "abbe_number": 18, "onset_of_direct_absorption_at_1_per_μm_eV": 3.77, "onset_above_band_gap_eV": 0.21, "onset_of_direct_absorption_at_10_per_μm_eV": 4.22, "direct_absorption_at_589_nm_per_μm": 0, "efficiency_of_an_ideal_solar_cell_0.5_μm_thick_by_direct_absorption_percent": 0.4}, "structure": {"cell": {"a": 6.901, "b": 7.11, "c": 9.154, "alpha": 86.94, "beta": 88.1, "gamma": 87.94}, "sites": [["Na", "2i", 0.032, 0.1039, 0.2235], ["Er", "2i", 0.4754, 0.6189, 0.2469], ["P", "2i", 0.1498, 0.5386, 0.5268], ["P", "2i", 0.4339, 0.8922, 0.9351], ["S", "2i", 0.1532, 0.5325, 0.7479], ["S", "2i", 0.1987, 0.7903, 0.4256], ["S", "2i", 0.2054, 0.7984, 0.0596], ["S", "2i", 0.3337, 0.3362, 0.4474], ["S", "2i", 0.3573, 0.3188, 0.0614], ["S", "2i", 0.3715, 0.0219, 0.7412]], "relaxed_in": "r²SCAN", "starting_structure": "a calculated one from the Materials Project"}, "ground_state": {"method": "r²SCAN", "program": "our DFT code", "energy_above_hull_meV_per_atom": 0, "magnetic_order_without_4f_moments": "none"}, "notes_on_the_results": {"notes": ["Every transition is moved up by 0.61 eV, which makes the least direct gap 3.61 eV, as in HSE06. The band gap in HSE06 is 3.57 eV, and without phonons nothing is absorbed between the two.", "The transition across r²SCAN's least direct gap, at the zone-boundary point k = (0.5, 0.5, 0), is weak: its Kane energy 2|p|²/m is 0.10 eV, as a mean over polarisations. The first transition at that point whose mean Kane energy is 1 eV or more lies 0.90 eV higher.", "Some polarisation reaches 1 per μm at 3.67 eV, and at 3.94 eV all of them do, a spread of 0.27 eV. The first polarisation lies at 22° from a and the last at 18° from b, 88° apart.", "Up to 11 eV, the mean ε₂, smoothed, has peaks of 8.0 at 5.8 eV and 6.8 at 9.1 eV."], "on_the_method": {"known_error": "We have no test with 4f electrons held in the core, and in our tests on 54 other crystals with direct gaps over 1.2 eV, it missed the refractive index measured below the gap by 3% on average."}}, "run_times": {"this_property": ["Our DFT code, HSE06 single point with band energies (20 atoms, 24 k-points, bands at 6 k-points): 4.5 min on 32 vCPUs (AMD EPYC).", "Our DFT code, r²SCAN single point with independent-particle optics, 2 runs (20 atoms, 36 k-points): 14 s (1 k-point for the optics, 49 empty bands) and 2.8 min (94 empty bands) on 16 vCPUs (AMD EPYC).", "Together these used 3.2 vCPU-hours."]}}